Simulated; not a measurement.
{"formula": "Ge", "space_group": "Fd-3m", "property": "an insulator's quasiparticle gap, as photoemission measures it", "method": {"name": "G₀W₀, starting from the crystal as relaxed in r²SCAN", "program": "dft", "settings": {"start": "HSE06"}, "as_run": ["G₀W₀ from HSE06, by the DFT code, on the structure that r²SCAN relaxed in the DFT code, with the screening's full dependence on frequency and without spin–orbit coupling or phonons."], "by_quantity": ["band gap, least direct gap: G₀W₀ from HSE06"], "in_general": "One step of many-body perturbation theory corrects a starting functional's band edges for screened exchange and correlation. Excitons, phonons and spin–orbit coupling, which usually lower absorption edges, are left out. Started from r²SCAN it averaged 0.1 eV above 24 simple solids' measured gaps, and started from HSE06 0.3, scattering by 0.2. From r²SCAN, shallow filled d levels left gaps too narrow, by 1.4 eV in CuCl and 0.5 in ZnO, probably partly because our basis is incomplete. The DFT code calculates the quasiparticle levels. Our own scripts extrapolate them in plane waves and k-points, interpolate the corrections onto the crystal's denser bands, and for heavy atoms may estimate spin–orbit coupling from its effect in r²SCAN."}, "notes": ["G₀W₀ from HSE06, by the DFT code, on the structure that r²SCAN relaxed in the DFT code, with the screening's full dependence on frequency and without spin–orbit coupling or phonons."], "values": {"band_gap_by_G₀W₀_from_HSE06_in_eV": 0.95, "least_direct_gap_by_G₀W₀_from_HSE06_in_eV": 0.99, "excess_of_the_least_direct_gap_over_the_band_gap_by_G₀W₀_from_HSE06_in_eV": 0.04}, "structure": {"origin_choice": 2, "cell": {"a": 5.673}, "sites": [["Ge", "8a", 0.125, 0.125, 0.125]], "relaxed_in": "r²SCAN", "starting_structure": "a measured one from the Crystallography Open Database"}, "notes_on_the_results": {"notes": ["Band gap by G₀W₀: 0.95 eV, indirect, from Γ to L. The least direct gap is 0.99 eV, at Γ. Other k-points, in another valley or along a flat band, lie so near an edge in energy that whether the gap is direct is too close to tell. Taken at face value, the conduction band is 0.04 eV higher at Γ than at L. In r²SCAN the conduction-band bottom is at Γ, where G₀W₀'s band is too near its own bottom to tell which is lower.", "In HSE06, G₀W₀'s two edge states lie 0.76 eV apart. With bare exact exchange in place of HSE06's exchange and correlation they would lie 4.9 eV apart, so screening takes back 4.0 eV. The quasiparticles' weights Z are 0.78 at the top and 0.78 at the bottom.", "Convergence: 343 k-points, with the screening and the empty bands cut off at 100 eV, give an unconverged 0.91 eV. Extrapolating the mesh, from 128 and 343 points, changes that by +0.05 eV. Extrapolating the basis, by runs with harder PAW files and cutoffs of up to 600 eV on a coarser mesh, changes it by −0.01 eV. The numerical error is about ±0.07 eV, mostly from the basis.", "Spin–orbit coupling narrows r²SCAN's gap by 0.09 eV."], "on_the_method": {"caveats": ["The numerical error is about ±0.07 eV, mostly from the basis."], "uncertainty_of_the_calculation": {"band gap": "0.07 eV"}}}, "run_times": {"this_calculation": ["G₀W₀@HSE06 quasiparticle energies with their ground state, 3 runs (2 atoms, 118 bands, 100 eV screening cutoff): from 14 s (2×2×2 k-mesh) to 1.9 min (7×7×7 k-mesh) on 4 vCPUs (Intel Xeon), summing to 2.7 min.", "G₀W₀@HSE06 quasiparticle energies with their ground state, 3 runs (2 atoms, 2×2×2 k-mesh): from 24 s (448 bands, 260 eV screening cutoff) to 2.9 min (843 bands, 400 eV screening cutoff) on 16 vCPUs (Intel Xeon), summing to 5.8 min.", "HSE06 ground state for G₀W₀, with its SCF unconverged (2 atoms, 2×2×2 k-mesh): 3 s on 4 vCPUs (Intel Xeon).", "r²SCAN single point with band energies (2 atoms, 8×8×8 k-mesh, bands at 26 k-points): 4 s on 4 vCPUs (Intel Xeon).", "r²SCAN+SOC single point with band energies (2 atoms, 7×7×7 k-mesh, with a search for the band edges over many further k-points): 6 s on 4 vCPUs (Intel Xeon).", "Together these used 1.7 vCPU-hours."]}}